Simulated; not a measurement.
{"formula": "HfO2", "space_group": "Pnma", "property": "dielectric response", "method": {"name": "r²SCAN perturbation theory, at 0 K", "program": "dft", "known_error": "In our tests against measurements, in r²SCAN, electronic permittivities over 5, in transition metals' compounds, were typically 16% too high (12 crystals), and static ones from 20 to 40 were 16% off (20, mostly measured at room temperature)."}, "notes": ["The indices and the reflectance, at normal incidence, hold well below the gap and above the vibrations, and the polarisability is by Clausius and Mossotti's relation. A single permittivity is a mean over directions, and the single index and the reflectance follow from the mean electronic permittivity. The principal indices are listed lowest first, and the birefringence is their spread.", "Tensors have x along a and y in the plane of a and b, and a Born tensor is that of the atom at its site's listed position, with a row for each direction of the field. An element's sites are numbered in the structure's order.", "The listed frequencies are harmonic, at Γ and transverse, with each degenerate set given once. Stability away from Γ wasn't calculated.", "The values leave out spin–orbit coupling.", "The remaining notes are on the crystal's structure and ground state.", "The gap in r²SCAN is typically 20 to 30% too narrow, by our tests."], "caution": "Some of these results are doubtful; see the notes after them.", "structure": {"cell": {"a": 5.541, "b": 3.317, "c": 6.468}, "sites": [["Hf", "4c", 0.2479, 0.25, 0.109], ["O", "4c", 0.3602, 0.25, 0.4244], ["O", "4c", 0.4775, 0.25, 0.8404]], "relaxed_in": "r²SCAN", "starting_structure": "a calculated one from the Materials Project"}, "values": {"static_permittivity": 26.3, "electronic_permittivity": 5.32, "ionic_permittivity": 21.0, "refractive_index": 2.31, "principal_refractive_indices": [2.289, 2.31, 2.318], "birefringence": 0.029, "reflectance_below_the_gap": 0.156, "electronic_polarisability_Å3_per_formula_unit": 4.19, "static_permittivity_tensor": [[26.8, 0, 0], [0, 25.5, 0], [0, 0, 26.7]], "electronic_permittivity_tensor": [[5.37, 0, 0], [0, 5.24, 0], [0, 0, 5.34]], "born_charges_e": [{"site": "Hf", "mean": 5.04, "tensor": [[5.06, 0, 0.02], [0, 4.98, 0], [0.09, 0, 5.08]]}, {"site": "O1", "mean": -2.5, "tensor": [[-2.43, 0, 0.21], [0, -2.35, 0], [0.22, 0, -2.73]]}, {"site": "O2", "mean": -2.54, "tensor": [[-2.62, 0, 0.08], [0, -2.63, 0], [-0.05, 0, -2.36]]}], "infrared_active_frequencies_cm-1": [125, 164, 262, 264, 307, 381, 409, 522, 548, 610, 654, 706], "permittivity_that_each_adds": [2.76, 3.01, 2.77, 6.59, 3.3, 0.81, 1.46, 0.04, 0.16, 0.12, 0.02, 0.0], "other_optical_frequencies_cm-1": [83, 108, 118, 121, 176, 211, 255, 317, 361, 375, 392, 428, 456, 481, 561, 570, 578, 611, 612, 636, 665], "highest_polar_longitudinal_frequency_cm-1": 706}, "measured": ["Measured on HfO2 (phase not stated): electronic permittivity 4 (refractive index squared).", "Measured on HfO2 (phase not stated): electronic permittivity 4 (from refractive index squared).", "Measured on HfO2 (monoclinic, P21/c): highest zone-centre phonon 774 cm⁻¹ (highest Raman-active mode, Raman spectroscopy).", "Measured on HfO2 (P21/c): highest zone-centre phonon 773 cm⁻¹ (Raman scattering).", "Measured on HfO2 (phase not stated): refractive index 1.95 (infrared).", "Measured on HfO2 (phase not stated): refractive index 2.08 (at 480 nm).", "Measured on HfO2 (phase not stated): static permittivity 25 (298 K).", "Measured on HfO2 (phase not stated): static permittivity 25 (gate dielectric)."], "ground_state": {"method": "r²SCAN", "program": "dft", "energy_above_hull_meV_per_atom": 116, "magnetic_order": "none"}, "notes_on_the_results": {"notes": ["The k-mesh may be coarse for the vibrations. It wasn't refined further, since a small error in their forces would change the static permittivity by under 4%.", "Of the 21.0 that the ions add to the mean permittivity, 6.59 comes from the vibration at 264 cm⁻¹ (kinetic energy 87% O and 13% Hf), 3.30 from that at 307 cm⁻¹ (61% O and 39% Hf) and 3.01 from that at 164 cm⁻¹ (66% Hf and 34% O). The lowest vibration that adds 0.1 or more is at 125 cm⁻¹ (76% Hf and 24% O), and adds 2.76. The polar vibrations' mean frequency, weighted by what each adds and taken over inverse squares, is 211 cm⁻¹.", "The lowest optical vibration's kinetic energy is 94% Hf, and the highest one's 98% O.", "The structure's symmetry forbids piezoelectricity.", "The remaining notes are on the crystal's structure and ground state.", "The crystal lies 116 meV per atom above another structure of this formula, a measured one (COD 1528988) in space group P2_1/c."]}, "run_times": {"this_property": ["r²SCAN DFPT Γ-point phonons, permittivity and Born charges with their ground state (12 atoms, 72 k-points, further k-points of its own for the field's response): 21 s on 16 vCPUs (AMD EPYC)."]}}